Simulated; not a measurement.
{"formula": "RbK3Zn2Sn2", "space_group": "Pm", "property": "effective masses", "method": {"name": "r²SCAN without spin–orbit coupling or phonons, as the bare bands' conductivity masses, averaged over each edge's carriers at 300 K", "program": "The DFT code and BoltzTraP2 26.3.1", "known_error": "In our tests against HSE06 with spin–orbit coupling, r²SCAN's mean masses were 8% off for the electrons of 12 semiconductors and 13% off for the holes of nine, which were mostly too light."}, "notes": ["A carrier's mass is the harmonic mean over directions.", "The distance to the next band is the least at one k-point, among the states within 0.1 eV of the edge.", "Coordinates of k are in the reciprocal axes of the conventional cell."], "caution": "The crystal's structure or ground state is in some doubt; see the notes after the results.", "values": {"electron_mass_mₑ": 0.83, "electron_masses_by_direction_mₑ": {"along b": 0.55, "at 10° from [10−1]": 0.77, "at 12° from [101]": 1.9}, "electron_density_of_states_mass_mₑ": 1.2, "effective_density_of_conduction_states_at_300_K_per_cm3": 3.1e+19, "conduction_bottom_at": "near k = (0.04, 0, 0.04)", "distance_to_the_next_conduction_band_eV": 0.56, "hole_mass_mₑ": 1.1, "hole_masses_by_direction_mₑ": {"at 14° from [10−1]": 0.73, "along b": 0.9, "at 16° from [101]": 3.0}, "hole_density_of_states_mass_mₑ": 1.2, "effective_density_of_valence_states_at_300_K_per_cm3": 3.5e+19, "valence_top_at": "zone-boundary point k = (0.5, 0, −0.5)", "distance_to_the_next_valence_band_eV": 0.58}, "structure": {"cell": {"a": 6.742, "b": 6.436, "c": 7.023, "beta": 106.59}, "sites": [["Rb", "1a", 0, 0, 0], ["K", "1a", 0.3416, 0, 0.6668], ["K", "1b", 0.0581, 0.5, 0.3557], ["K", "1b", 0.7146, 0.5, 0.686], ["Zn", "2c", 0.5327, 0.2501, 0.1769], ["Sn", "1a", 0.7667, 0, 0.4323], ["Sn", "1b", 0.2917, 0.5, 0.9267]], "relaxed_in": "r²SCAN", "starting_structure": "a calculated one from the Open Quantum Materials Database"}, "ground_state": {"method": "r²SCAN", "program": "dft", "energy_above_hull_meV_per_atom": 2, "magnetic_order": "none"}, "notes_on_the_results": {"notes": ["The remaining notes are on the crystal's structure and ground state.", "In r²SCAN, a gap as narrow as this crystal's is often half the real one, or less."]}, "run_times": {"this_property": ["r²SCAN single point with band energies, 3 runs (8 atoms, 80 k-points): from 22 s (bands at 1 k-point) to 50 s (bands at 60 k-points) on 4 vCPUs (Intel Xeon), summing to 1.8 min.", "r²SCAN single point with band energies, 4 runs (8 atoms, 80 k-points): from 10 s (bands at 282 k-points) to 24 s (bands at 255 k-points) on 16 vCPUs, summing to 73 s.", "BoltzTraP2, band interpolation and Boltzmann transport (8 atoms, 3 bands, 603 irreducible k-points): 18 s on 4 vCPUs (Intel Xeon).", "Together these used 28 vCPU-minutes."]}}